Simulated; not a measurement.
{"material": "amorphous Si₉₄Y₆ oxynitride with 35% N", "family": "silicate, aluminate and oxynitride glasses", "design": {"Al": 0, "Mg": 0, "Sr": 0, "La": 0, "Y": 6, "Sc": 0, "Ta": 0, "Ti": 0, "nitrogen": 35}, "nominal_atomic_percent": {"Si": 35.12, "Y": 2.24, "O": 40.72, "N": 21.92}, "method": "A learned potential (a NEP fitted to r²SCAN) cooled 16 melts of about 400 atoms from 4257 K at 7 K/ps in LAMMPS. Anions were kept from pairing in the melts, and any percentage of N in the name is of the anions. The densities and neighbours are the potential's, at 300 K, over the 16 that stayed amorphous. The mean coordination counts the anions around a cation, which lie within 2.1 Å of Si and 3 Å of Y, or 0.1 Å more for nitrogen. The neighbours are counted in the same way. The rest are means over small cells, which the potential quenched faster. r²SCAN in the DFT code relaxed the atoms without spin, in a cell whose volume the potential had set, and HSE06 was run on the result. A gap lies between a cell's highest filled and lowest empty levels at Γ, so tail and defect states count. The formation energy is from the elements' crystals and O₂ and N₂ molecules, with no correction. The quench is many orders of magnitude faster than any real melt's, and the glass has no hydrogen or pores, so a deposited film may be denser or lighter. This composition may crystallise, unmix or lose nitrogen when it is really melted.", "check_against_measurements": {"summary": "This method's density was compared with 56 measurements on bulk silicate, aluminate and oxynitride glasses, of which 23 were new after the potential's last refit. It was 4% low on average and 11% low at worst, in the only glass with Ta, and a change between two glasses was off by 3.7% (root mean square). Only one glass had Ti, and every one with nitrogen also had Mg, Sr, Sc, Y or La. The number density is the same quantity over the known mean mass, so it has the same errors. No deposited film was compared, and nor was any gap, formation energy or coordination number.", "properties": {"density": {"bar": "met", "least_change_taken_as_resolved": "8%"}, "number density": {"bar": "met", "least_change_taken_as_resolved": "8%"}}}, "density_g_per_cm3": {"mean": 2.759, "standard_error": 0.01}, "atoms_per_nm3": {"mean": 77.473, "standard_error": 0.274}, "mean_coordination": {"mean": 4.129, "standard_error": 0.007}, "formation_energy_ev_per_atom": {"mean": -2.199, "standard_error": 0.013}, "r2scan_gap_ev": {"mean": 3.623, "standard_error": 0.164}, "hse06_gap_ev": {"mean": 4.557, "standard_error": 0.173}, "each_glass_density_g_per_cm3": [2.689, 2.747, 2.73, 2.703, 2.755, 2.767, 2.742, 2.737, 2.814, 2.778, 2.809, 2.826, 2.803, 2.735, 2.766, 2.743], "neighbours": {"Si": {"O": {"number": 2.246, "distance_angstrom": 1.64}, "N": {"number": 1.761, "distance_angstrom": 1.737}}, "Y": {"O": {"number": 4.007, "distance_angstrom": 2.401}, "N": {"number": 2.014, "distance_angstrom": 2.437}}}, "small_cells": {"asked": 6, "relaxed": 6, "with_hse06": 6, "whose_relaxation_ended_early": 0, "with_crystalline_order": 0}, "run_times": ["a learned potential's quench at 7 K/ps in LAMMPS, 4 melts to a run, 4 runs (396 to 399 atoms): 4,353 to 4,503 s each on 4 vCPUs (AMD EPYC).", "a learned potential's quench of 6 small cells in LAMMPS (83 atoms): 278 s on 4 vCPUs (AMD EPYC).", "r²SCAN relaxation, 6 runs (78 to 83 atoms): 14 to 108 s each on 16 vCPUs (AMD EPYC, Intel Xeon).", "r²SCAN single point, 6 runs (78 to 83 atoms): 6 to 10 s each on 16 vCPUs (AMD EPYC, Intel Xeon).", "HSE06 single point, 6 runs (78 to 83 atoms): 11 to 33 s each on 16 vCPUs (AMD EPYC, Intel Xeon)."]}